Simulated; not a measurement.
{"formula": "K2In3Cl8", "space_group": "C2/m", "property": "electric field gradients and quadrupole couplings", "method": {"name": "r²SCAN+rVV10", "program": "dft", "known_error": "In our tests on 74 crystals, 83 quadrupole couplings of various elements lay typically 10% from the measured ones, and within 25% four times in five, though small ones can be far off."}, "notes": ["The gradients are for atoms at rest. Vzz is the tensor's principal value of largest size. A coupling is the size of eQVzz/h, for the isotope's tabulated quadrupole moment Q (Stone, IAEA, INDC(NDS)-0833, 2021). A site's number counts its element's sites in the structure's order.", "Spin–orbit coupling is left out, which can move the gradients at and beside In. In our tests it moved some heavy elements' by next to nothing, and Bi's in Bi₂Se₃ by over half.", "At K, In1 and In2, a coarser mesh of k-points may change the gradient by up to a quarter, or by 0.04 × 10²¹ V/m² where it is small."], "caution": "The crystal's structure or ground state is in some doubt; see the notes after the results.", "values": {"sites": {"K": {"Vzz_1e21_V_per_m2": -1.63, "asymmetry": 0.18, "isotope": "39K", "quadrupole_coupling_size_MHz": 2.38, "highest_NQR_line_MHz": 1.2}, "In1": {"Vzz_1e21_V_per_m2": -5.91, "asymmetry": 0.22, "isotope": "115In", "quadrupole_coupling_size_MHz": 110, "highest_NQR_line_MHz": 18.3}, "In2": {"Vzz_1e21_V_per_m2": -14.7, "asymmetry": 0.14, "isotope": "115In", "quadrupole_coupling_size_MHz": 274, "highest_NQR_line_MHz": 45.5}, "Cl1": {"Vzz_1e21_V_per_m2": 10.8, "asymmetry": 0.03, "Vzz_axis": "towards a neighbouring In", "isotope": "35Cl", "quadrupole_coupling_size_MHz": 21.4, "highest_NQR_line_MHz": 10.7}, "Cl2": {"Vzz_1e21_V_per_m2": 12.2, "asymmetry": 0.6, "Vzz_axis": "along b", "isotope": "35Cl", "quadrupole_coupling_size_MHz": 24.1, "highest_NQR_line_MHz": 12.7}, "Cl3": {"Vzz_1e21_V_per_m2": 7.79, "asymmetry": 0.66, "Vzz_axis": "at 17° to its shortest bond (to In)", "isotope": "35Cl", "quadrupole_coupling_size_MHz": 15.4, "highest_NQR_line_MHz": 8.23}}}, "structure": {"cell": {"a": 12.391, "b": 7.098, "c": 8.294, "beta": 93.81}, "sites": [["K", "4i", 0.3095, 0, 0.8902], ["In", "2a", 0, 0, 0], ["In", "4h", 0, 0.2131, 0.5], ["Cl", "4i", 0.1605, 0, 0.1946], ["Cl", "4i", 0.3674, 0, 0.5411], ["Cl", "8j", 0.0861, 0.2504, 0.8306]], "relaxed_in": "r²SCAN+rVV10", "starting_structure": "a calculated one from the Alexandria database"}, "ground_state": {"method": "r²SCAN+rVV10", "program": "dft", "energy_above_hull_meV_per_atom": 61, "magnetic_order": "none"}, "notes_on_the_results": {"notes": ["By Löwdin's projections, Cl1's p orbital along the axis of Vzz holds 1.70 electrons, and the two across it 1.92 each on average; Cl2's p orbital along the axis of Vzz holds 1.67 electrons, and the two across it 1.89 each on average; Cl3's p orbital along the axis of Vzz holds 1.72 electrons, and the two across it 1.89 each on average. These counts move charge from anions to cations, so they compare only between sites with like neighbours, and to about 0.03 electron. In our tests such counts followed large changes of a gradient, but not always those of about 10%.", "The remaining notes are on the crystal's structure and ground state.", "In our runs, under 1% of the halogen-rich crystals that began from a measured structure were metals without moments. So the real crystal may distort, split its valences or take moments, and have a gap, though HSE06 seldom opened one in such a metal's own structure."]}, "run_times": {"this_property": ["r²SCAN+rVV10 single point with electric field gradients, 2 runs (13 atoms): 18 s (245 k-points) and 25 s (567 k-points) on 16 vCPUs (Intel Xeon).", "r²SCAN+rVV10 single point (13 atoms, 245 k-points): 32 s on 16 vCPUs (Intel Xeon).", "Together these used 20 vCPU-minutes."]}}